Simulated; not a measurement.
{"formula": "BaNi5Si3", "space_group": "Cmcm", "property": "relaxed structure and formation energy", "method": {"name": "r²SCAN", "program": "dft", "known_error": "On alloys and other crystals with few anions or none in our tests, it missed measured formation enthalpies by 0.05 eV per atom and volumes by 1.5% on average. Its competing phases and elements may have used any of our builds. Put on one zero, their energies agreed within 0.13 meV per atom in nine of ten, but about one magnetic run in fifty ended in another state."}, "notes": ["A learned potential took the relaxation's first steps, and DFT finished it. No distortion of lower symmetry was looked for, except any that an order of spins or orbitals brings, so the crystal may be unstable against one.", "The hull is built from a list of measured and predicted phases of these elements, in the same method. Most of those were relaxed by a learned potential and then loosely by DFT, which in a few left the potential's cell as it was.", "In our tests the cohesive energies of 22 transition metals missed by 0.4 eV per atom on average, and a compound carries its elements' errors in proportion.", "The states at the Fermi level are averaged over about 0.1 eV.", "A label such as Ni1 counts that element's sites, in the structure's order.", "The formation energy is relative to bcc Ba, ferromagnetic fcc Ni and diamond Si.", "Our list of phases has no other structure of this formula, so none was compared."], "structure": {"cell": {"a": 3.691, "b": 11.953, "c": 11.902}, "sites": [["Ba", "4c", 0, 0.168, 0.25], ["Ni", "4a", 0, 0, 0], ["Ni", "8f", 0, 0.1944, 0.5613], ["Ni", "8f", 0, 0.4491, 0.1446], ["Si", "4c", 0, 0.8972, 0.25], ["Si", "8f", 0, 0.3828, 0.5311]], "relaxed_in": "r²SCAN", "before_relaxation": {"source": "a guess, made by putting other elements into a known structure and scaling its cell", "space_group": "Cmcm", "cell": {"a": 3.752, "b": 11.979, "c": 11.876}, "sites": [["Ba", "4c", 0, 0.1654, 0.25], ["Ni", "4a", 0, 0, 0], ["Ni", "8f", 0, 0.1953, 0.5644], ["Ni", "8f", 0, 0.4483, 0.1446], ["Si", "4c", 0, 0.8939, 0.25], ["Si", "8f", 0, 0.3828, 0.5362]]}}, "values": {"formation_energy_eV_per_atom": -0.531, "energy_above_hull_meV_per_atom": 2, "cohesive_energy_eV_per_atom": 4.9, "band_gap_eV": 0.0, "states_at_fermi_level_per_eV_per_atom": 0.46, "unenhanced_sommerfeld_coefficient_mJ_per_K2_per_mol_of_atoms": 1.09, "density_g_per_cm3": 6.52, "volume_Å3_per_atom": 14.59, "magnetic_order": "none", "dimensions_of_bonding": 3, "is_polar": false, "nearest_neighbours_Å": {"Ni–Si": 2.24, "Ba–Si": 3.24}, "neighbours": {"Ba": "7 Si (1 at 3.24, 4 at 3.25 and 2 at 3.30 Å), 12 Ni (4 at 3.34, 4 at 3.44 and 4 at 3.59 Å) and 2 Ba at 3.69 Å", "Ni1": "4 Si at 2.35 Å, 6 Ni (2 at 2.44 and 4 at 2.60 Å) and 2 Ba at 3.59 Å [2 more Si at 3.22 Å]", "Ni2": "4 Si (1 at 2.28, 2 at 2.34 and 1 at 2.50 Å), 5 Ni (1 at 2.44, 2 at 2.70 and 2 at 2.71 Å) and 2 Ba at 3.34 Å", "Ni3": "4 Si (1 at 2.24, 2 at 2.32 and 1 at 2.42 Å), 5 Ni (1 at 2.51, 2 at 2.60 and 2 at 2.71 Å) and 3 Ba (2 at 3.44 and 1 at 3.59 Å)", "Si1": "6 Ni (4 at 2.32 and 2 at 2.50 Å) and 3 Ba (1 at 3.24 and 2 at 3.30 Å) [2 more Ni at 3.22 Å]", "Si2": "7 Ni at 2.24 to 2.42 Å, 1 Si at 2.90 Å and 2 Ba at 3.25 Å"}, "lowest_mixture_of_other_formulas": [{"formula": "Ni2Si", "space_group": "Pnma", "share_of_atoms": 0.5, "formation_energy_eV_per_atom": -0.529, "structure_is_from": "the Materials Project"}, {"formula": "BaNi2Si2", "space_group": "Cmcm", "share_of_atoms": 0.278, "formation_energy_eV_per_atom": -0.594, "structure_is_from": "the Materials Project"}, {"formula": "BaNi2Si", "space_group": "Pmmn", "share_of_atoms": 0.222, "formation_energy_eV_per_atom": -0.467, "structure_is_from": "OQMD"}], "energy_above_that_mixture_meV_per_atom": 2}, "notes_on_the_results": {"notes": ["No lower state came from starting with parallel spins."]}, "run_times": {"relaxation_and_ground_state": ["The learned potential PET-OMat, first guess at the structure, which DFT may not use (18 atoms): 8 s on 4 vCPUs (Intel Xeon).", "r²SCAN single point, 2 runs (18 atoms): 21 s (180 k-points, light settings) and 29 s (48 k-points, spin-polarised) on 4 vCPUs (AMD EPYC).", "r²SCAN single point, 3 runs (18 atoms): from 16 s to 19 s (both of those: 180 k-points, spin-polarised, light settings) on 16 vCPUs (AMD EPYC), summing to 51 s.", "r²SCAN relaxation (18 atoms, 180 k-points, 5 steps): 18 s on 16 vCPUs (AMD EPYC).", "r²SCAN single point with band energies (18 atoms, 192 k-points, bands at 147 k-points): 24 s on 16 vCPUs (AMD EPYC).", "Together these used 29 vCPU-minutes."]}}